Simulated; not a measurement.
{"formula": "C14H10O2N2Cl2", "space_group": "P-1", "property": "refractive index and optical absorption", "method": {"name": "r²SCAN+rVV10 by independent particles, moved to HSE06's gap, without excitons, local fields, phonons or spin–orbit coupling", "program": "dft", "known_error": "In our tests on three crystals of molecules or rare-gas atoms the refractive index was 6 to 9% too high, partly because their relaxed cells are denser than the measured ones."}, "notes": ["Local fields, which are strong in a molecule or a molecular ion, would lower the index most along its bonds, and can halve the birefringence, though they hardly changed a carbonate's.", "The onsets rest on HSE06's gap, which is too narrow in such crystals, and leave out excitons, which lower a real edge and so take back much of that error, or reverse it. In our two tests, that gap lay 0.3 and 0.4 eV above the measured edge of absorption.", "Coordinates of k are in the reciprocal axes of the conventional cell.", "The remaining notes are on the crystal's structure and ground state.", "In a crystal of molecules, the gap in r²SCAN+rVV10 was typically 35 to 45% narrower than by G₀W₀ in our tests."], "structure": {"cell": {"a": 4.79, "b": 5.787, "c": 11.512, "alpha": 91.98, "beta": 84.92, "gamma": 90.97}, "sites": [["C", "2i", 0.064, 0.2986, 0.3336], ["C", "2i", 0.0783, 0.3479, 0.8093], ["C", "2i", 0.1329, 0.4955, 0.1533], ["C", "2i", 0.1452, 0.5474, 0.6268], ["C", "2i", 0.1679, 0.1749, 0.8902], ["C", "2i", 0.2065, 0.3211, 0.224], ["C", "2i", 0.2129, 0.3708, 0.6972], ["H", "2i", 0.1157, 0.1616, 0.3897], ["H", "2i", 0.2471, 0.9102, 0.0483], ["H", "2i", 0.2395, 0.5115, 0.0669], ["H", "2i", 0.2541, 0.5623, 0.5409], ["H", "2i", 0.3721, 0.2026, 0.1937], ["O", "2i", 0.4163, 0.1275, 0.8972], ["N", "2i", 0.0371, 0.9219, 0.0392], ["Cl", "2i", 0.4583, 0.1726, 0.6376]], "relaxed_in": "r²SCAN+rVV10", "starting_structure": "a measured one from the Crystallography Open Database"}, "values": {"refractive_index_at_long_wavelengths": 1.82, "electronic_permittivity": 3.31, "refractive_index_at_589_nm": 1.88, "refractive_index_at_589_nm_by_polarisation": {"at 52° from a": 1.56, "at 38° from a": 2.01, "at 37° from c": 2.03}, "birefringence_at_long_wavelengths": 0.413, "birefringence_at_589_nm": 0.472, "abbe_number": 19, "onset_of_direct_absorption_at_1_per_μm_eV": 4.2, "onset_above_band_gap_eV": 0.21, "onset_of_direct_absorption_at_10_per_μm_eV": 4.2, "direct_absorption_at_589_nm_per_μm": 0, "efficiency_of_an_ideal_solar_cell_0.5_μm_thick_by_direct_absorption_percent": 0.0}, "ground_state": {"method": "r²SCAN+rVV10", "program": "dft", "energy_above_hull_meV_per_atom": 313, "magnetic_order": "none"}, "notes_on_the_results": {"notes": ["Every transition is moved up by 0.90 eV, which makes the least direct gap 4.20 eV, as in HSE06. The band gap in HSE06 is 3.99 eV, and without phonons nothing is absorbed between the two.", "The transition across r²SCAN+rVV10's least direct gap, at a point near k = (−0.02, 0.3, 0.35), is weak: its Kane energy 2|p|²/m is 0.74 eV, as a mean over polarisations. The first transition at that point whose mean Kane energy is 1 eV or more lies 1.17 eV higher. But absorption is strong just above that gap, so the transition across the least direct gap doesn't describe the edge.", "Some polarisation reaches 1 per μm at 4.20 eV, and at 4.72 eV all of them do, a spread of 0.52 eV. The first polarisation lies at 48° from c and the last at 37° from a, 80° apart.", "Up to 11 eV, the mean ε₂, smoothed by 0.1 eV, has peaks of 3.8 at 4.4 eV, 4.6 at 5.8 eV, 1.3 at 7.6 eV and 1.9 at 9.9 eV.", "The remaining notes are on the crystal's structure and ground state.", "Its volume ends 7% smaller than in the measured structure from which it began. The calculation leaves out thermal and zero-point expansion."]}, "run_times": {"this_property": ["HSE06 single point with band energies (30 atoms, 16 k-points, bands at 6 k-points): 15 s on 16 vCPUs (AMD EPYC).", "r²SCAN+rVV10 single point with independent-particle optics (30 atoms, 60 k-points, 30-point k-mesh for the optics, 127 bands, k·p interpolation between the k-points): 20 s on 16 vCPUs (AMD EPYC).", "r²SCAN+rVV10 single point with independent-particle optics (30 atoms, 60 k-points, 1 k-point for the optics, 44 empty bands): 15 s on 16 vCPUs (AMD EPYC).", "Together these used 13 vCPU-minutes."]}}